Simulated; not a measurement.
{"material": "amorphous In₆₀Ga₃₅Sn₅ oxide", "nominal_atomic_percent": {"Ga": 13.86, "In": 23.76, "O": 60.4, "Sn": 1.98}, "how_its_cells_were_made": "The learned potential PET-MAD-S 1.6 cooled 6 melts of about 101 atoms (starting temperature 3200 to 3600 K) at 71 to 80 K/ps, with its pressure corrected to DFT's, to 45% of their starting temperature, and then to 300 K in a few ps. VASP, in r²SCAN+rVV10 without spin, then relaxed each glass's atoms and volume at 0 K. Springs kept the hot anions from pairing. So fast a quench leaves more disorder than a real glass has, and the composition may really crystallise or unmix.", "cell": "Number 4 of 6. One cell's values scatter about the glass's.", "atoms_in_the_cell": {"Ga": 14, "In": 24, "O": 61, "Sn": 2}, "structure": {"method": "A learned potential's quench, last relaxed in r²SCAN+rVV10 by our DFT code.", "cubic_cell_side_angstrom": 10.827, "positions_angstrom": {"Ga": [[7.19, 8.22, 9.16], [8.11, 0.51, 5.21], [1.64, 8.94, 7.45], [0.92, 6.43, 5.49], [7.65, 3.0, 9.84], [9.92, 8.79, 5.63], [7.69, 4.91, 3.46], [0.92, 7.26, 2.59], [1.74, 4.44, 2.44], [8.86, 2.2, 1.94], [4.9, 5.3, 3.35], [1.39, 1.57, 2.54], [3.6, 0.95, 6.2], [3.83, 0.28, 1.17]], "In": [[8.87, 0.18, 8.81], [5.47, 0.69, 9.18], [10.72, 3.61, 7.81], [7.18, 10.26, 0.97], [5.32, 5.14, 8.72], [10.44, 3.88, 4.63], [6.03, 9.78, 6.35], [4.23, 8.54, 9.41], [10.37, 9.95, 2.79], [1.22, 9.43, 10.52], [9.86, 5.07, 0.88], [2.16, 6.16, 9.9], [4.64, 3.56, 0.82], [4.22, 6.77, 6.29], [6.92, 6.33, 0.75], [0.64, 0.71, 5.77], [4.19, 7.95, 1.74], [7.88, 3.16, 6.8], [7.0, 8.41, 3.57], [2.92, 3.65, 5.43], [5.85, 1.79, 3.59], [0.34, 1.78, 10.75], [3.01, 3.0, 8.7], [2.86, 9.26, 4.27]], "O": [[1.09, 2.5, 9.03], [3.6, 4.65, 10.08], [3.99, 9.88, 2.59], [0.21, 8.31, 4.16], [10.12, 2.38, 6.07], [8.42, 6.0, 2.14], [4.14, 1.97, 4.78], [6.52, 3.39, 8.33], [1.38, 0.16, 3.76], [1.31, 3.01, 1.3], [8.45, 9.41, 2.44], [3.9, 4.17, 7.29], [8.11, 9.44, 10.11], [9.22, 3.09, 0.27], [4.16, 1.99, 10.06], [7.88, 10.8, 7.0], [10.57, 10.82, 9.93], [4.95, 10.18, 10.78], [1.99, 0.41, 0.91], [6.18, 3.89, 3.12], [9.25, 3.69, 2.92], [2.15, 7.62, 6.17], [3.68, 6.8, 8.35], [0.41, 8.62, 1.43], [3.52, 4.23, 2.5], [8.1, 8.24, 5.38], [6.48, 6.37, 4.04], [6.26, 8.37, 1.58], [2.16, 2.01, 6.67], [2.58, 9.75, 8.83], [5.98, 7.01, 9.84], [0.99, 4.66, 6.18], [6.52, 4.23, 10.81], [6.6, 10.51, 4.44], [2.68, 7.51, 3.14], [10.37, 1.12, 1.97], [10.22, 7.0, 6.41], [7.45, 2.19, 5.04], [0.04, 9.78, 6.94], [9.0, 2.39, 8.51], [2.89, 7.9, 0.09], [7.37, 1.23, 2.13], [0.42, 5.16, 9.26], [4.79, 8.52, 5.25], [7.28, 1.14, 10.1], [6.17, 6.17, 7.0], [5.07, 0.69, 7.18], [0.67, 5.68, 3.75], [9.7, 10.61, 4.77], [1.0, 5.79, 1.23], [5.02, 6.03, 1.62], [8.96, 5.03, 7.68], [4.62, 1.74, 1.88], [1.41, 3.03, 3.86], [8.42, 7.71, 7.94], [5.87, 9.27, 8.35], [8.48, 4.83, 5.17], [3.78, 5.43, 4.81], [2.55, 10.25, 6.06], [8.88, 6.34, 10.36], [0.74, 7.83, 8.98]], "Sn": [[9.96, 6.62, 8.68], [8.02, 6.43, 6.33]]}}, "density": {"method": "The volume that VASP's r²SCAN+rVV10 gave after the learned potential's quench.", "known_error": "It was 4% from the measured density (root mean square) in 45 oxide glasses and dense films.", "g_per_cm3": 6.47}, "thermal_conductivity": {"method": "Calculated by the harmonic theory of Allen and Feldman, in r²SCAN+rVV10 without spin, by our plane-wave PAW DFT code. That relaxed the cell's atoms again at its volume, to 0.003 eV/Å, and found its force constants by perturbation theory, at 500 eV and Γ. They were interpolated to 4×4×4 wavevectors, with the long-ranged forces of the Born charges. A mode's diffusivity sums its couplings to the others by the heat flux, and we gave that sum's delta function a Gaussian's standard deviation of 1 meV, which is four spacings of the lower half of the modes. The modes have Bose–Einstein statistics, and the structure is frozen at every temperature. Anharmonicity, the long free paths of sound waves, any electrons' heat and a film's interfaces are left out.", "known_error": "It usually reads low, and it failed its check on films. For about 55 bulk oxide glasses at room temperature, it gave a median 0.8 of the measured value, and 0.65 to 1.1 for eight in ten. About a quarter of those were measured as diffusivities, which we multiplied by our own heat capacities. For 19 oxide and nitride films the median was 0.8 too, but that range was 0.5 to 1.6, and it predicted the changes between one laboratory's films no better than assuming none. In–Zn and In–Ga–Zn oxides read 0.45 to 0.75, and no oxide of Hf or Zr could be checked. Other temperatures are nearly unchecked, and the cold values can be much lower still, as Si₃N₄'s was at 100 K.", "at_300_k_w_per_m_k": 0.789, "along_x_y_and_z_at_300_k_w_per_m_k": [0.776, 0.81, 0.782], "by_temperature_w_per_m_k": {"100 K": 0.438, "150 K": 0.578, "200 K": 0.675, "250 K": 0.743, "300 K": 0.789, "400 K": 0.846, "500 K": 0.877, "600 K": 0.896}}, "dielectric_response": {"method": "Perturbation theory in r²SCAN+rVV10 by our DFT code, on a shifted 2×2×2 mesh, with the ions' part from the harmonic modes at Γ. One soft mode can dominate that part in a cell.", "known_error": "These weren't themselves checked against measurements. In 356 oxide cells both constants were a median 2% above those of a method in VASP, whose static constant erred by about 25% against measured oxides. That one was 1.6 to 1.8 times too high for five of nine films with much La or Zr, and only 0.4 to 0.6 of the four highest measured constants, those of Nb₂O₅, SrTa₂O₆, LaLuO₃ and a bismuth borate.", "electronic_dielectric_constant": 4.25, "static_dielectric_constant": 17.0, "mean_born_charges_e": {"Ga": 2.96, "In": 3.31, "O": -2.11, "Sn": 4.08}}, "run_times": ["r²SCAN+rVV10 relaxation, perturbation theory with a field and Allen–Feldman sums in our DFT code (101 atoms): 637 s on 16 vCPUs (AMD EPYC)."]}